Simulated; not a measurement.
{"title": "Selective deposition: binding and first reactions of Ta(NtBu)(NMe₂)₃ [(tert-butylimido)tris(dimethylamido)tantalum] on bare Mo(110)", "notation": "A star marks what is bound to the surface. NtBu is tert-butylimido and NMe₂ is dimethylamido.", "series": [{"series": "Selective deposition: Ta(NtBu)(NMe₂)₃ [(tert-butylimido)tris(dimethylamido)tantalum] on each surface", "what_changes": "the surface"}, {"series": "Selective deposition: each precursor on bare Mo(110)", "what_changes": "the precursor"}], "method": {"slab": "The slab was cut from the bulk crystal, with 4 atomic layers. The lowest 2 are held at the bulk's places. For this record DFT relaxed all but the 32 held atoms of the slab's 64 (Mo₆₄), in a periodic cell of 10.89 by 10.89 Å at 109° (1.12 nm²) that is 30 Å high.", "dft": "Plane-wave PAW DFT, with a cutoff of 510 eV (around which the plane waves fade out), a 3×3 mesh of k-points centred on Γ, Gaussian smearing of 0.2 eV and a dipole correction. Each gas is one molecule in a box, at the same cutoff. Structures were converged on r²SCAN+rVV10's own forces, to 0.03 eV/Å unless a doubt says otherwise, by our optimiser, in which a learned potential only chooses the next point. Each energy is then a single point with a search for lower electronic states, magnetic ones included. The values in optB88-vdW, rev-vdW-DF2 and RPBE are such single points on r²SCAN+rVV10's structures, and not those methods' own minima or saddles. RPBE has no dispersion term, so can put a state that dispersion binds, as it does a large adsorbed molecule, far too high.", "search_for_poses": "Poses of the whole molecule were proposed by the learned potential PET-MAD-S 1.6.0 and another learned potential, from 240 starts and by brief heating. DFT relaxed 6 of the lowest. The bound state is the lowest that stayed whole, of those and of the reactions' own starts, and a lower one may exist.", "search_for_reactions": "The sorts of reaction were chosen by rule, from the molecule's groups and the face's sites. Each was searched with the potential PET-MAD (PET-MAD-S 1.6, learned from r²SCAN without spin), with D3(BJ) added, from many docked starts at a few sites of each kind and from the lowest poses, by climbing from half-made bonds and by driving them. DFT followed the likeliest paths of the likeliest sorts, going by their tops and by how firmly their products are held. A product is its own path's, and a lower one may lie at another site. A saddle has a negative curvature in DFT, and was followed down on both sides. No barrier was searched for between the gas, the bound state and a path's own start. A lower path, or another reaction altogether, may exist.", "warnings": "The optimiser's points go through the program's interface for dynamics, which can warn of a trajectory's energy whenever the search jumps to an unrelated structure. A real change of electronic state at a given structure shows against its single point, and is then listed as a doubt.", "states": "All of these are r²SCAN+rVV10's, unless a key names another method. An atom's number is its place in the cell, and a bonded neighbour is any atom within about 1.3 times the sum of the covalent radii, which at a saddle can be a mere contact. Energies count from the surface before the step, with any arriving gas far away. An imaginary wavenumber is from DFT's curvature along a direction that the optimiser's model gave, so its size is a lower limit. Where a molecule has no bound empty level, its LUMO is a state of its box. A d band's centre is taken from 10 eV below the Fermi level to 5 eV above. The dipole is the whole cell's, and is positive where its positive end is on top. Positions are those of the molecule and the atoms that hold it, with the vacuum along +z."}, "known_errors": ["This method's transition states missed our check against measurements: r²SCAN+rVV10 put 18 of 19, mostly of small molecules on silicon and metals, lower against the gas than experiments do, and was off by 0.38 eV on average (76% of their mean size, or 3.7 decades in a rate at 250 °C), and rev-vdW-DF2 by 0.30 eV (59%). A second check judged r²SCAN+rVV10's mean errors by pass marks that we fixed beforehand. Its measurements are mostly of small molecules, and its desorptions mostly of weakly bound ones, near 200 K. The 55 free-energy barriers to desorption from metals were 22% off, mostly too high, which passes, but is no better than guessing one value for all (rev-vdW-DF2 was 30% off, mostly too low, and misses). Without Au and Ag r²SCAN+rVV10's error is 32%, which would miss. The 31 on bare oxides and graphite were 18% off, which passes (rev-vdW-DF2 was 29% off, and misses). The 20 prefactors of desorption were 1.5 decades off, mostly too high, which only just passes, but is no better than guessing one value for all. The 16 free-energy barriers to a first reaction on metals were 26% off, mostly too low, which misses (rev-vdW-DF2 was 26% off, mostly too low, and misses). The 14 free-energy barriers to a layer's decomposition on metals were 51% off, mostly too high, which misses, and is no better than guessing one value for all (rev-vdW-DF2 was 50% off, and misses). The worst was four times too high, in a perfect layer that left its fragments no free site, and 3 more layers gave no value. The 10 chances that a precursor reacts at a collision were 4.2 decades off, too high in 8, which misses, and is no better than guessing one value for all (rev-vdW-DF2 was 4.0 decades off, too high in 8, and misses). About half of those references are our estimates from the dose that saturates a face, whereas the calculation is for its best site. The 12 chances that H₂ or CH₄ reacts at a collision with a metal were 1.6 decades off, too high in 12, which passes (rev-vdW-DF2 was 1.0 decades off, too high in 10, and passes). The 43 full layers' densities were 27% off, which misses. On metals the outcome was right for 42 of 43 molecules that react on heating, and 18 of 27 that leave whole, which misses. Another 5 of its slowest cases hadn't ended. No rate was checked for a precursor of Mo, Ru or Hf, on a native oxide, or for any precursor on a layer.", "In r²SCAN+rVV10, 39 bound states moved by 0.02 eV on average (1% of the binding), and by 0.2 eV at most. The tops of 34 fastest reactions moved by 0.11 eV (11% of the barrier): four were lower by 0.1 to 0.5 eV, and three were higher, the worst by 0.8 and 1.2 eV. Once a slower reaction's top fell by 0.5 eV, which made it the fastest. Both searches share their potentials and their rules for sites, so they can miss the same path.", "Outside the rates, energies are electronic ones, extrapolated to no smearing, with no zero-point, thermal or entropy terms and no spin–orbit coupling. They hold for this slab and coverage, and the slab's size wasn't varied for this case.", "The face is one ideal slab, without steps, defects or impurities other than any that its description names, and it carries one such molecule in each cell.", "These are calculated steps on ideal slabs, and no forecast of whether or where a film grows, even where the methods agree. A rule that we built on such steps called 22 of 50 published cases of selective deposition rightly (44%), where always saying “no selectivity” gets 25."], "binding": {"value": {"quantity": "adsorption energy, which is negative where it binds. With its sign turned it's the barrier to desorption, if none lies in the way of adsorption", "eV": {"r²SCAN+rVV10": -4.12, "optB88-vdW": -3.7, "rev-vdW-DF2": -3.64, "RPBE": 0.0}, "agreement": "The slab's 3 methods with dispersion agree on the sign, and span 0.48 eV, or 12% of r²SCAN+rVV10's value."}, "relaxed_poses_above_the_lowest_in_r²SCAN+rVV10_eV": "0.00, 0.00, 0.02, 0.30, 0.49, 0.71. These are the relaxations' own energies, before any search for a lower magnetic state.", "held_by": "4 bonds between its Ta and the face's Mo and 3 bonds between its N and the face's Mo", "shortest_distances_Å": {"its Ta to the face's Mo": 2.68, "its N to the face's Mo": 2.04}, "its_most_stretched_bond": "Ta–N, by 15%", "states": {"the surface alone": {"bonded_neighbours_Å": {"Mo52": "10 Mo at 2.65 to 3.14", "Mo53": "10 Mo at 2.65 to 3.14"}, "bader_charges_e": {"Mo52": -0.07, "Mo53": -0.07}, "work_function_eV": 4.74, "d_band_centres_from_the_fermi_level_eV": {"Mo52": -0.34, "Mo53": -0.34}, "dipole_e_Å": 0.08}, "the free molecule": {"bonded_neighbours_Å": {"Ta65": "N70 1.78, N90 1.98, N99 2.00, N81 2.00", "N70": "C67 1.43, Ta65 1.78"}, "bader_charges_e": {"Ta65": 2.5, "N70": -1.31}, "homo_lumo_gap_eV": {"r²SCAN+rVV10": 4.19}}, "the bound molecule": {"bonded_neighbours_Å": {"Mo52": "10 Mo at 2.66 to 3.25, Ta65 2.68", "Mo53": "N70 2.04, 10 Mo at 2.70 to 3.25, Ta65 2.88", "Ta65": "N70 2.01, N90 2.03, N99 2.26, N81 2.30, Mo52 2.68, Mo53 2.88, Mo49 3.09, Mo56 3.10", "N70": "C67 1.48, Ta65 2.01, Mo53 2.04"}, "bader_charges_e": {"Mo52": -0.15, "Mo53": 0.35, "Ta65": 1.86, "N70": -1.28, "sum over the atoms from the gas": -0.97}, "work_function_eV": 3.14, "dipole_e_Å": 1.04}}, "vibrations": {"method": "r²SCAN+rVV10, harmonic, with imaginary wavenumbers written as negative", "moving_atoms": "C10H27N4Ta", "zero_point_energy_less_the_reactants_eV": -0.02, "wavenumbers_per_cm": [3167, 3149, 3133, 3120, 3086, 3077, 3054, 3051, 3045, 3011, 3009, 3003, 2984, 2964, 2955, 2953, 2950, 2947, 2933, 2928, 2913, 2908, 2905, 2854, 2849, 2848, 2757, 1506, 1502, 1495, 1488, 1484, 1480, 1477, 1474, 1473, 1465, 1461, 1457, 1452, 1447, 1443, 1441, 1434, 1427, 1421, 1416, 1415, 1405, 1392, 1388, 1374, 1363, 1335, 1261, 1213, 1211, 1205, 1196, 1160, 1149, 1142, 1139, 1128, 1123, 1120, 1092, 1091, 1079, 1066, 1029, 1023, 1022, 1003, 962, 949, 931, 926, 920, 912, 895, 787, 574, 532, 527, 506, 506, 495, 449, 425, 420, 396, 383, 378, 366, 357, 339, 326, 323, 301, 288, 278, 272, 267, 254, 251, 244, 241, 233, 207, 200, 189, 182, 169, 156, 146, 136, 124, 113, 101, 97, 81, 72, 57, 52, 41]}, "positions_Å": "Mo49 3.62 5.05 12.75; Mo52 4.53 2.55 12.58; Mo53 6.39 5.21 12.78; Mo56 7.20 2.56 12.73; Ta65 5.29 3.62 14.92; C66 6.37 7.53 15.98; C67 7.04 6.16 15.83; C68 8.51 6.47 15.49; C69 6.98 5.50 17.21; N70 6.40 5.29 14.82; H71 6.18 7.99 14.99; H72 7.04 8.22 16.51; H73 5.43 7.48 16.53; H74 8.59 7.31 14.78; H75 9.05 5.62 15.07; H76 9.05 6.81 16.37; H77 7.56 4.57 17.24; H78 7.37 6.17 17.98; H79 5.94 5.27 17.47; C80 8.45 2.78 15.57; N81 7.20 2.35 14.95; C82 7.01 0.97 15.37; H83 9.30 2.17 15.21; H84 8.66 3.82 15.35; H85 8.41 2.65 16.67; H86 6.04 0.57 15.03; H87 7.03 0.88 16.47; H88 7.82 0.31 15.00; C89 3.54 1.36 16.35; N90 4.55 2.39 16.36; C91 5.15 2.47 17.68; H92 3.09 1.26 15.36; H93 2.74 1.56 17.08; H94 3.98 0.38 16.61; H95 6.05 3.08 17.67; H96 4.47 2.89 18.43; H97 5.44 1.46 18.03; C98 3.39 6.19 15.62; N99 3.42 4.89 14.95; C100 2.24 4.17 15.44; H101 3.56 6.08 16.71; H102 4.16 6.84 15.21; H103 2.42 6.67 15.48; H104 2.27 4.07 16.53; H105 1.31 4.72 15.18; H106 2.17 3.16 15.02"}, "reactions": [{"sort": "scission of one of its C–H bonds", "equation": "Ta(NtBu)(NMe₂)₃ → C₁₀H₂₆N₄Ta* + H*, by C–H scission", "reacting_bonds": {"where_the_path's_search_began": "at a C bonded to one C and three H, with the molecule's H brought to a Mo atom bonded to ten Mo, and its C to a Mo atom bonded to ten Mo", "bonds_to_break": ["C66–H71"], "pairs_that_the_search_drew_together": ["H71–Mo52", "C66–Mo64"]}, "outcome": "One saddle was found on the path. The product has a lower form, which a learned potential found and DFT relaxed, and the way to it wasn't calculated. The reaction energy is that form's.", "doubts": ["Some of these results are doubtful; see the notes after them."], "values": [{"quantity": "barrier, from the bound molecule to the highest saddle", "eV": {"r²SCAN+rVV10": 0.62, "optB88-vdW": 0.85, "rev-vdW-DF2": 0.66, "RPBE": 0.86}, "agreement": "The slab's 3 methods with dispersion span 0.23 eV, or 37% of r²SCAN+rVV10's value."}, {"quantity": "energy of the highest saddle, from the reactants apart", "eV": {"r²SCAN+rVV10": -3.5, "optB88-vdW": -2.85, "rev-vdW-DF2": -2.97, "RPBE": 0.87}, "agreement": "The slab's 3 methods with dispersion agree on the sign, and span 0.65 eV, or 19% of r²SCAN+rVV10's value. RPBE, without dispersion, has the opposite sign to r²SCAN+rVV10."}, {"quantity": "reaction energy with all the products on the surface, from the reactants apart", "eV": {"r²SCAN+rVV10": -4.94, "optB88-vdW": -4.21, "rev-vdW-DF2": -4.32, "RPBE": -0.44}, "agreement": "The slab's 3 methods with dispersion agree on the sign, and span 0.73 eV, or 15% of r²SCAN+rVV10's value. RPBE, without dispersion, has the same sign as r²SCAN+rVV10."}], "notes": ["In the potential, 1 of the 31 paths that were found reached the product with no saddle."], "states": [{"state": "the path's start", "is": "a minimum", "energy_eV": -3.8, "lengths_Å": {"C66–H71": 1.12, "H71–Mo52": 2.17, "C66–Mo64": 3.65}, "bonded_neighbours_Å": {"Mo52": "H71 2.17, C66 2.57, 10 Mo at 2.64 to 3.13", "Mo64": "10 Mo at 2.61 to 3.18", "C66": "H72 1.09, H73 1.11, H71 1.12, C67 1.52, Mo52 2.57", "H71": "C66 1.12, Mo52 2.17"}, "bader_charges_e": {"Mo52": 0.09, "Mo64": -0.08, "C66": -0.1, "H71": -0.02, "sum over the atoms from the gas": -0.93}, "work_function_eV": 3.03, "dipole_e_Å": 1.11, "other_bonds_since_the_reactants": "Mo50–Ta65, Mo50–N99, Mo51–Ta65, Mo51–N70, Mo52–C66, Mo58–H97, Mo62–Ta65, Mo62–N90 and 2 more formed"}, {"state": "the saddle", "is": "a saddle", "energy_eV": -3.5, "lengths_Å": {"C66–H71": 1.39, "H71–Mo52": 1.82, "C66–Mo64": 2.59}, "imaginary_wavenumber_per_cm": 954, "bonded_neighbours_Å": {"Mo52": "H71 1.82, C66 2.39, 10 Mo at 2.68 to 3.16", "Mo64": "H73 1.98, C66 2.59, 10 Mo at 2.64 to 3.13", "C66": "H72 1.10, H73 1.15, H71 1.39, C67 1.54, Mo52 2.39, Mo64 2.59", "H71": "C66 1.39, Mo52 1.82"}, "bader_charges_e": {"Mo52": 0.19, "Mo64": 0.06, "C66": -0.26, "H71": -0.11, "sum over the atoms from the gas": -1.2}, "work_function_eV": 2.98, "dipole_e_Å": 1.14, "other_bonds_since_the_reactants": "Mo50–Ta65, Mo50–N99, Mo51–Ta65, Mo51–N70, Mo58–H97, Mo62–Ta65, Mo62–N90, Mo63–Ta65 and 2 more formed"}, {"state": "the path's end", "is": "a minimum", "energy_eV": -4.8, "lengths_Å": {"C66–H71": 2.64, "H71–Mo52": 2.03, "C66–Mo64": 2.39}, "bonded_neighbours_Å": {"Mo52": "H71 2.03, C66 2.28, 10 Mo at 2.69 to 3.16", "Mo64": "H73 2.01, C66 2.39, 10 Mo at 2.64 to 3.15", "C66": "H72 1.09, H73 1.14, C67 1.54, Mo52 2.28, Mo64 2.39", "H71": "Mo53 1.92, Mo49 1.95, Mo52 2.03"}, "bader_charges_e": {"Mo52": 0.37, "Mo64": 0.16, "C66": -0.4, "H71": -0.49, "sum over the atoms from the gas": -1.76}, "work_function_eV": 3.06, "dipole_e_Å": 1.09, "other_bonds_since_the_reactants": "Mo49–H71, Mo50–Ta65, Mo50–N99, Mo51–Ta65, Mo51–N70, Mo52–C66, Mo53–H71, Mo62–Ta65 and 4 more formed"}, {"state": "the settled product", "bonded_neighbours_Å": {"Mo52": "H71 2.04, C66 2.25, 10 Mo at 2.68 to 3.17", "Mo64": "H73 2.02, C66 2.41, 10 Mo at 2.65 to 3.15", "C66": "H72 1.10, H73 1.14, C67 1.55, Mo52 2.25, Mo64 2.41", "H71": "Mo56 1.91, Mo53 2.00, Mo52 2.04"}, "bader_charges_e": {"Mo52": 0.39, "Mo64": 0.14, "C66": -0.41, "H71": -0.49}, "work_function_eV": 3.08, "dipole_e_Å": 1.08}], "positions_Å": {"the saddle": "Mo50 6.33 -2.51 12.76; Mo51 5.46 0.00 12.68; Mo52 4.55 2.61 12.62; Mo58 0.85 -2.53 12.60; Mo62 3.58 -2.66 12.70; Mo63 2.79 -0.02 12.71; Mo64 1.82 2.60 12.63; Ta65 4.68 -1.60 14.98; C66 3.36 2.65 14.71; C67 3.94 1.41 15.42; C68 5.27 1.81 16.07; C69 2.92 1.05 16.51; N70 4.13 0.26 14.49; H71 4.10 3.63 14.06; H72 3.28 3.43 15.48; H73 2.25 2.45 14.55; H74 5.13 2.69 16.71; H75 6.01 2.05 15.31; H76 5.65 1.00 16.69; H77 3.29 0.21 17.10; H78 2.76 1.90 17.18; H79 1.97 0.78 16.06; C80 5.84 -1.20 17.81; N81 4.70 -1.70 17.05; C82 3.73 -2.19 18.00; H83 6.31 -2.00 18.40; H84 6.60 -0.75 17.17; H85 5.51 -0.43 18.53; H86 2.82 -2.51 17.52; H87 3.46 -1.41 18.73; H88 4.14 -3.03 18.58; C89 3.12 -4.27 15.42; N90 3.02 -2.90 14.93; C91 1.68 -2.41 15.27; H92 4.02 -4.77 15.07; H93 2.26 -4.87 15.07; H94 3.12 -4.31 16.52; H95 1.41 -2.62 16.32; H96 1.57 -1.34 15.09; H97 0.89 -2.99 14.71; C98 6.72 -3.77 15.66; N99 6.67 -2.48 14.97; C100 7.90 -1.78 15.35; H101 5.87 -4.40 15.39; H102 7.64 -4.31 15.37; H103 6.73 -3.64 16.75; H104 7.87 -0.72 15.05; H105 8.09 -1.83 16.43; H106 8.79 -2.26 14.87", "the settled product": "Mo50 6.32 -2.51 12.75; Mo51 5.45 0.01 12.67; Mo52 4.52 2.62 12.64; Mo53 6.34 5.14 12.59; Mo56 7.26 2.56 12.60; Mo58 0.84 -2.54 12.59; Mo62 3.58 -2.66 12.69; Mo63 2.77 -0.02 12.70; Mo64 1.84 2.61 12.66; Ta65 4.67 -1.59 14.97; C66 3.33 2.64 14.55; C67 3.81 1.43 15.37; C68 5.08 1.79 16.14; C69 2.71 1.05 16.37; N70 4.08 0.26 14.47; H71 6.02 3.50 13.70; H72 3.59 3.56 15.09; H73 2.20 2.66 14.64; H74 4.92 2.71 16.72; H75 5.92 1.96 15.46; H76 5.34 1.00 16.84; H77 3.01 0.19 16.97; H78 2.52 1.89 17.03; H79 1.79 0.82 15.84; C80 5.85 -1.17 17.78; N81 4.70 -1.66 17.03; C82 3.73 -2.14 17.99; H83 6.58 -0.69 17.15; H84 5.54 -0.44 18.54; H85 6.35 -1.99 18.33; H86 2.82 -2.47 17.52; H87 3.47 -1.35 18.72; H88 4.14 -2.98 18.58; C89 3.14 -4.27 15.43; N90 3.02 -2.90 14.92; C91 1.68 -2.43 15.27; H92 4.05 -4.76 15.07; H93 2.29 -4.88 15.09; H94 3.15 -4.30 16.53; H95 1.56 -1.37 15.09; H96 0.90 -3.03 14.71; H97 1.42 -2.65 16.31; C98 6.74 -3.75 15.65; N99 6.67 -2.45 14.96; C100 7.89 -1.74 15.32; H101 7.66 -4.27 15.36; H102 6.74 -3.61 16.74; H103 5.90 -4.38 15.38; H104 7.86 -0.69 15.01; H105 8.10 -1.79 16.40; H106 8.79 -2.23 14.85"}, "notes_on_the_results": {"doubts": ["In the saddle the molecule comes within 2.6 Å of its periodic image, so the values are those of a crowded layer."]}}, {"sort": "scission of its Ta–NMe₂ bond", "equation": "Ta(NtBu)(NMe₂)₃ → Ta(NtBu)(NMe₂)₂* + NMe₂*", "reacting_bonds": {"where_the_path's_search_began": "with only the ligand brought to a Mo atom bonded to ten Mo", "bonds_to_break": ["Ta65–N81"], "pairs_that_the_search_drew_together": ["N81–Mo54"]}, "outcome": "One saddle was found on the path.", "values": [{"quantity": "barrier, from the bound molecule to the highest saddle", "eV": {"r²SCAN+rVV10": 0.23, "optB88-vdW": 0.26, "rev-vdW-DF2": 0.23, "RPBE": 0.1}, "agreement": "The slab's 3 methods with dispersion span 0.03 eV, or 13% of r²SCAN+rVV10's value."}, {"quantity": "energy of the highest saddle, from the reactants apart", "eV": {"r²SCAN+rVV10": -3.88, "optB88-vdW": -3.44, "rev-vdW-DF2": -3.4, "RPBE": 0.11}, "agreement": "The slab's 3 methods with dispersion agree on the sign, and span 0.48 eV, or 12% of r²SCAN+rVV10's value. RPBE, without dispersion, has the opposite sign to r²SCAN+rVV10."}, {"quantity": "reaction energy with all the products on the surface, from the reactants apart", "eV": {"r²SCAN+rVV10": -4.5, "optB88-vdW": -4.04, "rev-vdW-DF2": -4.0, "RPBE": -0.53}, "agreement": "The slab's 3 methods with dispersion agree on the sign, and span 0.50 eV, or 11% of r²SCAN+rVV10's value. RPBE, without dispersion, has the same sign as r²SCAN+rVV10."}], "notes": ["In the potential, 2 of the 25 paths that were found reached the product with no saddle."], "states": [{"state": "the saddle", "is": "a saddle", "energy_eV": -3.88, "lengths_Å": {"Ta65–N81": 3.08, "N81–Mo54": 2.1}, "imaginary_wavenumber_per_cm": 40, "bonded_neighbours_Å": {"Mo54": "N81 2.10, 10 Mo at 2.66 to 3.23, Ta65 3.25", "Ta65": "N70 1.96, N99 2.01, N90 2.14, Mo55 2.71, Mo50 2.87, Mo51 2.99, Mo54 3.25", "N81": "C82 1.45, C80 1.46, Mo54 2.10"}, "bader_charges_e": {"Mo54": 0.38, "Ta65": 1.77, "N81": -1.16, "sum over the atoms from the gas": -1.02}, "work_function_eV": 2.96, "dipole_e_Å": 1.15, "other_bonds_since_the_reactants": "Mo50–Ta65, Mo50–N70, Mo51–Ta65, Mo51–N90, Mo55–Ta65 and Mo61–H75 formed"}, {"state": "the path's end", "is": "a minimum", "energy_eV": -4.5, "lengths_Å": {"Ta65–N81": 3.97, "N81–Mo54": 2.25}, "bonded_neighbours_Å": {"Mo54": "N81 2.25, 10 Mo at 2.64 to 3.23, Ta65 3.43", "Ta65": "N70 1.93, N99 2.01, N90 2.12, Mo55 2.73, Mo50 2.89, Mo51 2.93, Mo54 3.43", "N81": "C80 1.47, C82 1.47, Mo58 2.16, Mo54 2.25"}, "bader_charges_e": {"Mo54": 0.29, "Ta65": 1.71, "N81": -1.17, "sum over the atoms from the gas": -1.12}, "work_function_eV": 2.86, "dipole_e_Å": 1.21, "other_bonds_since_the_reactants": "Mo50–Ta65, Mo50–N70, Mo51–Ta65, Mo51–N90, Mo54–Ta65, Mo55–Ta65 and Mo58–N81 formed"}]}, {"sort": "scission of its Ta–NtBu bond", "equation": "Ta(NtBu)(NMe₂)₃ → Ta(NMe₂)₃* + NtBu*", "reacting_bonds": {"where_the_path's_search_began": "over one Mo atom", "bonds_to_break": ["Ta65–N70"], "pairs_that_the_search_drew_together": ["Ta65–Mo53", "N70–Mo53"]}, "outcome": "One saddle was found on the path. The product has a lower form, which a learned potential found and DFT relaxed, and the way to it wasn't calculated. The reaction energy is that form's.", "doubts": ["Some of these results are doubtful; see the notes after them."], "values": [{"quantity": "barrier, from the bound molecule to the highest saddle", "eV": {"r²SCAN+rVV10": 0.81, "optB88-vdW": 0.79, "rev-vdW-DF2": 0.75, "RPBE": 0.92}, "agreement": "The slab's 3 methods with dispersion span 0.06 eV, or 7% of r²SCAN+rVV10's value."}, {"quantity": "energy of the highest saddle, from the reactants apart", "eV": {"r²SCAN+rVV10": -3.31, "optB88-vdW": -2.91, "rev-vdW-DF2": -2.88, "RPBE": 0.92}, "agreement": "The slab's 3 methods with dispersion agree on the sign, and span 0.43 eV, or 13% of r²SCAN+rVV10's value. RPBE, without dispersion, has the opposite sign to r²SCAN+rVV10."}, {"quantity": "reaction energy with all the products on the surface, from the reactants apart", "eV": {"r²SCAN+rVV10": -4.83, "optB88-vdW": -4.41, "rev-vdW-DF2": -4.35, "RPBE": -0.77}, "agreement": "The slab's 3 methods with dispersion agree on the sign, and span 0.48 eV, or 10% of r²SCAN+rVV10's value. RPBE, without dispersion, has the same sign as r²SCAN+rVV10."}], "states": [{"state": "the saddle", "is": "a saddle", "energy_eV": -3.31, "lengths_Å": {"Ta65–N70": 2.76, "Ta65–Mo53": 2.8, "N70–Mo53": 2.16}, "imaginary_wavenumber_per_cm": 96, "bonded_neighbours_Å": {"Mo53": "N70 2.16, 10 Mo at 2.64 to 3.21, Ta65 2.80", "Ta65": "N90 1.99, N99 2.25, N81 2.29, Mo52 2.65, Mo53 2.80, Mo49 2.96, Mo56 3.02, C91 2.75", "N70": "C67 1.49, Mo54 2.07, Mo53 2.16"}, "bader_charges_e": {"Mo53": 0.21, "Ta65": 1.57, "N70": -1.27, "sum over the atoms from the gas": -1.28}, "work_function_eV": 2.95, "dipole_e_Å": 1.16, "other_bonds_since_the_reactants": "Mo49–Ta65, Mo49–N99, Mo52–Ta65, Mo54–N70, Mo56–Ta65 and Mo56–N81 formed"}, {"state": "the settled product", "bonded_neighbours_Å": {"Mo53": "10 Mo at 2.62 to 3.23, Ta65 2.97", "Ta65": "N90 2.00, N81 2.17, N99 2.18, Mo52 2.52, Mo49 2.97, Mo53 2.97, Mo56 3.04", "N70": "C67 1.49, Mo58 2.09, Mo59 2.10, Mo54 2.14"}, "bader_charges_e": {"Mo53": -0.13, "Ta65": 1.56, "N70": -1.3}, "work_function_eV": 3.17, "dipole_e_Å": 1.03}], "notes_on_the_results": {"doubts": ["In the saddle the molecule comes within 2.7 Å of its periodic image, so the values are those of a crowded layer."]}}], "rates": {"about": "Rates are by transition-state theory, from each named method's energies on r²SCAN+rVV10's structures, with a value for each temperature. The spread is the range of the methods' logarithms. rev-vdW-DF2 and optB88-vdW are close kin, so their agreement shows little. Gases are ideal, with their translation, rigid rotation, symmetry number and spin. Calculated vibrations are r²SCAN+rVV10's harmonic ones, of the whole molecule and of the surface's light atoms that it engages. A small imaginary one counts as real, and any under 50 cm⁻¹ is raised to that. Estimated vibrations come from a rule of ours, which turns a gas's rigid motions into soft vibrations and is fitted to calculated ones, so their prefactors are only typical ones. On 919 calculated states, most of them outside that fit, it misses the free energy's thermal part by 12% on average (about 13-fold in a rate at 280 °C), and by far more with bulky ligands, so it's shifted to match a like calculated state where there is one. Every site is taken to cover 0.2 nm², to match the calculated one, to ignore its neighbours and to trap each molecule that strikes it while it's empty. Desorption follows from that by detailed balance. “At once” marks a constant over kT/h, about 10¹³ s⁻¹, where this theory fails and no spread is given. A reaction's rate is how fast an unreacted site is converted for good, if that were its only reaction. A product can fall back until its by-product leaves, or until a further step uses it up, which is assumed to take a second. Only the time that a site spends unreacted is counted, so a rate can exceed that step's. An H atom that splits off an arriving molecule on a metal is assumed not to return. The rate includes the wait for a molecule, so it can't exceed the collisions, and methods that all reach that limit may still differ on the barrier. Tunnelling, other conformers and a weakly bound molecule's free gliding are left out, so the spread isn't the whole error. These are single steps on an ideal face, and not rates of growth.", "celsius": [150, 250, 350, 450], "gas_pressure_Pa": 10, "log10_collisions_with_a_site_per_second": [4.1, 4.1, 4.0, 4.0], "the_whole_molecule": {"vibrations": "calculated", "entropy_of_adsorption_J_per_mol_K_at_250_C_and_1_bar": -298, "desorption": {"log10_prefactor_per_second_at_250_C": 23.4, "arrhenius_activation_energy_eV_at_250_C": {"r²SCAN+rVV10": 4.13, "rev-vdW-DF2": 3.65, "optB88-vdW": 3.71}, "log10_rate_constant_per_second": {"r²SCAN+rVV10": [-25.9, -16.4, -10.0, -5.5], "rev-vdW-DF2": [-20.1, -11.8, -6.1, -2.1], "optB88-vdW": [-20.9, -12.4, -6.6, -2.5], "spread": [5.8, 4.6, 3.9, 3.4]}}, "log10_share_of_sites_taken_if_it_did_not_react": {"r²SCAN+rVV10": [0.0, 0.0, 0.0, 0.0], "rev-vdW-DF2": [0.0, 0.0, 0.0, 0.0], "optB88-vdW": [0.0, 0.0, 0.0, 0.0], "spread": [0.0, 0.0, 0.0, 0.0]}}, "reactions": [{"equation": "Ta(NtBu)(NMe₂)₃ → C₁₀H₂₆N₄Ta* + H*, by C–H scission", "vibrations": "calculated and estimated", "over_its_transition_state_from_the_bound_molecule": {"log10_prefactor_per_second_at_250_C": 13.3, "arrhenius_activation_energy_eV_at_250_C": {"r²SCAN+rVV10": 0.55, "rev-vdW-DF2": 0.59, "optB88-vdW": 0.78}, "log10_rate_constant_per_second": {"r²SCAN+rVV10": [6.8, 8.1, 8.9, 9.5], "rev-vdW-DF2": [6.3, 7.6, 8.6, 9.2], "optB88-vdW": [4.0, 5.8, 7.0, 7.9], "spread": [2.8, 2.3, 1.9, 1.6]}}, "log10_reverse_rate_constant_per_second": {"r²SCAN+rVV10": [-4.5, -1.3, 0.9, 2.5], "rev-vdW-DF2": [-3.4, -0.4, 1.7, 3.2], "optB88-vdW": [-3.6, -0.6, 1.5, 3.0], "spread": [1.1, 0.9, 0.8, 0.7]}, "log10_chance_that_a_colliding_molecule_reacts_before_it_leaves": {"r²SCAN+rVV10": [0.0, 0.0, 0.0, 0.0], "rev-vdW-DF2": [0.0, 0.0, 0.0, 0.0], "optB88-vdW": [0.0, 0.0, 0.0, 0.0], "spread": [0.0, 0.0, 0.0, 0.0]}, "log10_rate_per_site_per_second_if_it_were_the_only_reaction": {"r²SCAN+rVV10": [4.1, 4.1, 4.0, 4.0], "rev-vdW-DF2": [4.1, 4.1, 4.0, 4.0], "optB88-vdW": [3.8, 4.1, 4.0, 4.0], "spread": [0.3, 0.0, 0.0, 0.0]}}, {"equation": "Ta(NtBu)(NMe₂)₃ → Ta(NtBu)(NMe₂)₂* + NMe₂*", "note": "By r²SCAN+rVV10 at 450 °C its product mostly falls back, so its rate rests on the assumed further step, and would be higher if that is quicker, as when its parts move apart on the metal or one of them desorbs.", "vibrations": "calculated", "over_its_transition_state_from_the_bound_molecule": {"log10_prefactor_per_second_at_250_C": 13.3, "log10_rate_constant_per_second": {"r²SCAN+rVV10": [10.7, 11.2, 11.6, 11.8], "rev-vdW-DF2": [10.7, 11.2, 11.6, 11.8], "optB88-vdW": [10.5, 11.0, 11.4, 11.7], "spread": [0.2, 0.2, 0.2, 0.1]}}, "log10_rate_per_site_per_second_if_it_were_the_only_reaction": {"r²SCAN+rVV10": [4.1, 4.0, 3.7, 3.5], "rev-vdW-DF2": [4.1, 4.0, 3.7, 3.4], "optB88-vdW": [4.1, 3.9, 3.6, 3.3], "spread": [0.0, 0.1, 0.1, 0.2]}}, {"equation": "Ta(NtBu)(NMe₂)₃ → Ta(NMe₂)₃* + NtBu*", "vibrations": "calculated and estimated", "over_its_transition_state_from_the_bound_molecule": {"log10_prefactor_per_second_at_250_C": 13.3, "log10_rate_constant_per_second": {"r²SCAN+rVV10": [3.9, 5.7, 6.9, 7.8], "rev-vdW-DF2": [4.5, 6.2, 7.4, 8.2], "optB88-vdW": [4.2, 5.9, 7.1, 8.0], "spread": [0.6, 0.5, 0.5, 0.4]}}, "log10_rate_per_site_per_second_if_it_were_the_only_reaction": {"r²SCAN+rVV10": [3.7, 4.1, 4.0, 4.0], "rev-vdW-DF2": [4.0, 4.1, 4.0, 4.0], "optB88-vdW": [3.8, 4.1, 4.0, 4.0], "spread": [0.3, 0.0, 0.0, 0.0]}}]}, "run_times": ["placing of the adsorbate's starts, by geometry alone: 6 s on 4 vCPUs (AMD EPYC).", "relaxations with a learned potential, and not DFT, 2 runs (106 atoms): 1 to 48 s each on one shared H100.", "anneals by molecular dynamics, and relaxations with a learned potential, and not DFT, 4 runs (106 atoms): 33 to 52 s each on one shared H100.", "search for poses with the learned potential PET-MAD-S 1.6.0 and D3 (106 atoms): 1,948 s on 16 vCPUs (AMD EPYC).", "r²SCAN+rVV10 relaxation, with the learned potential PET-MAD choosing the steps, 10 runs (64 to 106 atoms): 107 to 1,097 s each on 16 vCPUs (AMD EPYC, Intel Xeon).", "r²SCAN+rVV10 single point, with a search for lower electronic states, 14 runs (64 to 106 atoms): 547 to 2,347 s each on 16 vCPUs (AMD EPYC, Intel Xeon).", "r²SCAN+rVV10 relaxation of a molecule in the DFT code, with the learned potential PET-MAD choosing the steps (42 atoms): 210 s on 16 vCPUs (AMD EPYC).", "r²SCAN+rVV10 single point of a molecule in the DFT code, with a search for lower electronic states (42 atoms): 53 s on 16 vCPUs (AMD EPYC).", "search for the step's paths with the learned potential PET-MAD and D3(BJ), 3 runs (106 atoms): 2,655 to 4,929 s each on 16 vCPUs (AMD EPYC, Intel Xeon).", "r²SCAN+rVV10 search for saddles and their ends in the DFT code, with the learned potential PET-MAD choosing the steps, 3 runs (106 atoms): 3,210 to 13,730 s each on 32 vCPUs (Intel Xeon).", "rev-vdW-DF2 single point of a molecule in the DFT code, with a search for lower electronic states (42 atoms): 107 s on 16 vCPUs (Intel Xeon).", "optB88-vdW single point of a molecule in the DFT code, with a search for lower electronic states (42 atoms): 33 s on 16 vCPUs (AMD EPYC).", "RPBE single point of a molecule in the DFT code, with a search for lower electronic states (42 atoms): 23 s on 16 vCPUs (AMD EPYC).", "rev-vdW-DF2 single point, with a search for lower electronic states, 4 runs (64 to 106 atoms): 331 to 892 s each on 16 vCPUs (AMD EPYC, Intel Xeon).", "optB88-vdW single point, with a search for lower electronic states, 4 runs (64 to 106 atoms): 370 to 1,449 s each on 16 vCPUs (AMD EPYC, Intel Xeon).", "RPBE single point, with a search for lower electronic states, 4 runs (64 to 106 atoms): 315 to 1,252 s each on 16 vCPUs (AMD EPYC, Intel Xeon).", "rev-vdW-DF2 single points on 3 structures in the DFT code, with a search for lower electronic states, 3 runs (106 atoms): 1,160 to 5,931 s each on 16 vCPUs (AMD EPYC, Intel Xeon).", "optB88-vdW single points on 3 structures in the DFT code, with a search for lower electronic states, 3 runs (106 atoms): 1,169 to 2,942 s each on 16 vCPUs (AMD EPYC, Intel Xeon).", "RPBE single points on 3 structures in the DFT code, with a search for lower electronic states, 3 runs (106 atoms): 1,389 to 4,055 s each on 16 vCPUs (AMD EPYC, Intel Xeon).", "r²SCAN+rVV10 force constants by finite differences in the DFT code, 10 runs (42 to 106 atoms): 2,234 to 17,577 s each on 16 vCPUs (AMD EPYC, Intel Xeon)."]}